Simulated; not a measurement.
{"formula": "La2Ru5Si4", "space_group": "Fmmm", "property": "electric field gradients and quadrupole couplings", "method": {"name": "r²SCAN", "program": "dft", "known_error": "In our tests on 74 crystals, 83 quadrupole couplings of various elements lay typically 10% from the measured ones, and within 25% four times in five, though small ones can be far off."}, "notes": ["The gradients are for atoms at rest. Vzz is the tensor's principal value of largest size. A coupling is the size of eQVzz/h, for the isotope's tabulated quadrupole moment Q (Stone, IAEA, INDC(NDS)-0833, 2021). A site's number counts its element's sites in the structure's order."], "caution": "Some of these results are doubtful; see the notes after them.", "structure": {"cell": {"a": 5.921, "b": 10.304, "c": 12.679}, "sites": [["La", "8i", 0, 0, 0.3693], ["Ru", "4a", 0, 0, 0], ["Ru", "8e", 0.25, 0.25, 0], ["Ru", "8f", 0.25, 0.25, 0.25], ["Si", "16m", 0, 0.1566, 0.1307]], "relaxed_in": "r²SCAN", "starting_structure": "a calculated one from the Alexandria database"}, "values": {"sites": {"La": {"Vzz_1e21_V_per_m2": 20.1, "asymmetry": 0.56, "Vzz_axis": "along c (towards a neighbouring La)", "isotope": "139La", "quadrupole_coupling_size_MHz": 100, "highest_NQR_line_MHz": 20.8}, "Ru1": {"Vzz_1e21_V_per_m2": -0.92, "asymmetry": 0.87, "isotope": "101Ru", "quadrupole_coupling_size_MHz": 10.2, "highest_NQR_line_MHz": 2.76}, "Ru2": {"Vzz_1e21_V_per_m2": 4.19, "asymmetry": 0.49, "isotope": "101Ru", "quadrupole_coupling_size_MHz": 46.6, "highest_NQR_line_MHz": 13.4}, "Ru3": {"Vzz_1e21_V_per_m2": -5.84, "asymmetry": 0.48, "isotope": "101Ru", "quadrupole_coupling_size_MHz": 65.0, "highest_NQR_line_MHz": 18.7}, "Si": {"Vzz_1e21_V_per_m2": 3.88, "asymmetry": 0.71}}}, "ground_state": {"method": "r²SCAN", "program": "dft", "energy_above_hull_meV_per_atom": 36, "magnetic_order": "none"}, "notes_on_the_results": {"notes": ["At Ru1, Ru2, Ru3 and Si, a coarser mesh of k-points may change the gradient by up to a quarter, or by 0.04 × 10²¹ V/m² where it is small.", "Where the asymmetry is near 1, Vzz's sign and axis say little."]}, "run_times": {"this_property": ["r²SCAN single point with electric field gradients (11 atoms, 1,215 k-points): 15 s on 16 vCPUs (AMD EPYC).", "r²SCAN single point with electric field gradients (11 atoms, 480 k-points): 24 s on 4 vCPUs (AMD EPYC).", "Together these used 5.6 vCPU-minutes."]}}